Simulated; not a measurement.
{"formula": "MnAsSe", "space_group": "Pmn2_1", "property": "orbital make-up of the electronic states", "method": {"name": "r²SCAN, with Löwdin's projections of the states", "program": "our DFT code", "known_error": "In our tests on 61 crystals, our DFT code and VASP agreed within 0.05 eV on a centre and 1 point on a share nine times in ten, but another choice of orbitals often changes a share by 10 to 60% of itself, and typically moves a centre by 0.1 eV, or by 0.3 for an early metal's d and 0.7 for a metal's p."}, "notes": ["Our DFT code projects the states on free atoms' orbitals, made orthogonal by Löwdin's method, and our own script averages over energy, so counts and shares are approximate.", "A shell's centre is the mean energy of the middle 80% of its filled states, over all its element's atoms, and its marks are the means around their 10% and 90% points. Its count includes its share of the bonds, so a formally empty shell has one too.", "Energies are from the Fermi level, and states are counted down to −12 eV, or −17 for As 4s, As 4p and Se 4p. A shell may have gaps between its marks, so its centre is a mean and needn't be a level. Weight in a distant band can pull a mark far out, and the centre too.", "Densities of states are of both spins, and are converged to about 5%, except beside narrow peaks and in dips. Those at the Fermi level are averaged over about 0.1 eV, so beside a steep edge they take in its tail.", "The rest of the states lies in shells that aren't named, such as most elements' outer s, or in no orbital, as between the atoms. Most metals' empty p shells aren't projected on, so their neighbours' counts and shares take in part of that weight.", "These states are calculated without spin–orbit coupling, which would split Se 4p.", "The remaining notes are on the crystal's structure and ground state.", "r²SCAN can give a metal moments that are too large, or that the real one lacks, and can choose the wrong order.", "r²SCAN's large moments on Mn made several metals' volumes over 5% too large in our tests."], "caution": "The crystal's structure or ground state is in some doubt; see the notes after the results.", "values": {"filled_shells": {"Mn 3d": {"electrons_per_atom": 5.4, "centre_eV": -3.66, "lower_mark_eV": -5.0, "upper_mark_eV": -1.8}, "As 4s": {"electrons_per_atom": 1.8, "centre_eV": -11.09, "lower_mark_eV": -13.8, "upper_mark_eV": -6.6}, "As 4p": {"electrons_per_atom": 3.6, "centre_eV": -3.5, "lower_mark_eV": -6.7, "upper_mark_eV": -1.3}, "Se 4p": {"electrons_per_atom": 4.6, "centre_eV": -4.05, "lower_mark_eV": -6.6, "upper_mark_eV": -1.7}}, "states_at_the_fermi_level_per_eV_per_atom": 0.32, "mean_states_per_eV_per_atom_in_ranges_from_the_fermi_level": {"−1.5 to 0 eV": 0.29, "−0.3 to 0 eV": 0.2, "0 to 0.3 eV": 0.4, "0 to 1.5 eV": 0.67}, "shares_at_the_fermi_level_percent": {"As 4p": 45, "Mn 3d": 31, "Se 4p": 14, "As 4s": 1, "the rest": 7}, "states_at_the_fermi_level_per_eV_per_atom_of_its_element": {"Mn 3d": 0.3, "As 4s": 0.014, "As 4p": 0.43, "Se 4p": 0.13}}, "structure": {"cell": {"a": 3.822, "b": 5.132, "c": 6.274}, "sites": [["Mn", "2a", 0, 0.2527, 0], ["As", "2a", 0, 0.4442, 0.3793], ["Se", "2a", 0, 0.0663, 0.614]], "relaxed_in": "r²SCAN", "starting_structure": "a calculated one from the Alexandria database"}, "ground_state": {"method": "r²SCAN", "program": "our DFT code", "energy_above_hull_meV_per_atom": 168, "magnetic_order": "antiferromagnetic"}, "notes_on_the_results": {"notes": ["Within 1.5 eV of the Fermi level the density of states, per eV and atom and averaged over about 0.1 eV, is highest (1.23) at +1.10 eV. It stays above half of that from +0.78 to +1.43 eV. Within 1.5 eV of the Fermi level it is lowest (0.12) at −0.40 eV.", "The remaining notes are on the crystal's structure and ground state.", "The crystal's relaxation moved far from the starting structure."]}, "run_times": {"this_property": ["Our DFT code, r²SCAN single point with density of states (12 atoms, 216 k-points, 1,309-point k-mesh for the density of states, spin-polarised): 2.3 min on 16 vCPUs (AMD EPYC)."]}}